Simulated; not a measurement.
{"formula": "MnS", "space_group": "P4/nmm", "property": "relaxed structure and ground state", "method": {"name": "vdW-DF-cx", "program": "VASP 6.6.1", "in_general": "The crystal is relaxed with density functional theory in VASP, a plane-wave PAW code, using vdW-DF-cx, a nonlocal van der Waals functional, with spin. DFT starts from a learned potential's guess (PET-MAD or PET-OMat) where that lies near the starting structure, and from the starting structure too where the guess goes far. A few collinear magnetic orders are tried wherever a moment survives, and the relaxation keeps the starting symmetry unless such an order lowers it. All this is at 0 K, for perfectly ordered crystals, without zero-point energy, spin–orbit coupling or a Hubbard U. VASP gives the energies, forces and stresses, and our own optimiser moves the atoms and the cell, with the stress corrected for the finite cutoff.", "caveats": ["This functional's exchange is a GGA's, which makes a magnetic insulator's gap far too narrow, or closes it. In our test rev-vdW-DF2 gave NiCl₂ 1.0 eV, where HSE06 gave 4.2.", "The ground state's runs didn't search the filling of the open d or f shell, so a state of lower energy, perhaps with a gap, may have been missed."]}, "notes": ["This functional's exchange is a GGA's, which makes a magnetic insulator's gap far too narrow, or closes it. In our test rev-vdW-DF2 gave NiCl₂ 1.0 eV, where HSE06 gave 4.2."], "structure": {"origin_choice": 2, "cell": {"a": 3.334, "c": 5.687}, "sites": [["Mn", "2c", 0.25, 0.25, 0.1435], ["S", "2c", 0.25, 0.25, 0.7425]], "relaxed_in": "vdW-DF-cx", "starting_structure": "a measured one from the Crystallography Open Database", "before_relaxation": {"space_group": "Fm-3m", "cell": {"a": 5.224}, "sites": [["Mn", "4a", 0, 0, 0], ["S", "4b", 0.5, 0.5, 0.5]]}}, "values": {"volume_Å3_per_atom": 15.8, "density_g_per_cm3": 4.57, "formation_energy_eV_per_atom": -0.592, "band_gap_eV": 0.0, "magnetic_order": "antiferromagnetic", "net_spin_moment_μB_per_formula_unit": 0.0, "largest_atomic_spin_moment_μB": 3.28}, "measured": ["The calculation began from the structure of COD 9008675 (Wyckoff, Crystal Structures, volume 1, 1963)."], "notes_on_the_results": {"notes": ["Relaxed MnS: space group P4/nmm, 4 atoms in the primitive cell, 15.80 Å³ per atom, 4.57 g/cm³", "The crystal began in space group Fm-3m with 2 atoms in the primitive cell, and lost some of that symmetry.", "Neighbours: Mn has 5 S (1 at 2.28 and 4 at 2.44 Å) and 4 Mn at 2.87 Å [MnS₅ square pyramid]. S has 5 Mn (1 at 2.28 and 4 at 2.44 Å).", "The strongest bonds, judged by their lengths, form layers, and the shortest contact between those is Mn–S at 3.41 Å.", "DFT ends in this structure both from the starting structure and from a learned potential's guess.", "Formation energy: −0.592 eV per atom, from antiferromagnetic fcc Mn (space group Fm-3m, not its usual form) and orthorhombic S₈ (space group Fddd).", "Magnetism: antiferromagnetic, with no net moment. Spins are opposed in all of the Mn–Mn pairs at 2.87 Å and in none at 3.33 Å. The spins form (001) layers 1.6 to 4.1 Å apart, two up and two down. In the usual cubic axes of the undistorted crystal, they are (100) layers. The pairs that S bridges at over 140° are Mn–S–Mn at 4.71 Å (149°), all parallel. The moments within atomic spheres, whose radii are about 0.4 of each atom's shortest bond and so grow with it, are Mn ±3.28 μB.", "This is the lowest state found from five collinear starts. On the structure relaxed from parallel spins, rougher runs with fewer k-points give the states these energies in meV per Mn, by the share of Mn–Mn pairs that are opposed: half at 3.55 Å and all at 5.02 Å (4.0 μB on Mn), −92; this order (1/3 at 3.55 Å and 1/3 at 5.02 Å), −21; 2/3 at 3.55 Å and 1/3 at 5.02 Å (4.0 μB on Mn), −17.7; 2/3 at 3.55 Å and none at 5.02 Å (3.9 μB on Mn), −3.8; parallel, 0. With each relaxed and with the full k-points, this state lies 126 meV per Mn below parallel spins. The order that is lowest in the list ends 22 meV per Mn above this one.", "This order ends lower than in the list, after a relaxation that strains the crystal by up to 12.5% and shifts atoms by up to 0.53 Å.", "Band gap (vdW-DF-cx): none, so it is a metal. Its electrons could fill whole bands, but these overlap the next by at least 1.36 eV. The density of states at the Fermi level, averaged over about 0.1 eV, is 0.28 per eV per atom."]}, "run_times": {"this_calculation": ["VASP, vdW-DF-cx single point, 11 runs (spin-polarised): from 14 s (2 atoms, 6×6×6 k-mesh, light settings) to 15 min (8 atoms, 36 k-points, light settings) on 16 vCPUs, summing to 23 min.", "The learned potential PET-OMat, finite-difference Hessian to precondition DFT's relaxation, 10 runs: from 7 s (2 atoms) to 14 s (8 atoms) on 4 vCPUs, summing to 95 s.", "VASP, vdW-DF-cx relaxation, 10 runs (spin-polarised): from 67 s (2 atoms, 8×8×8 k-mesh, 4 steps) to 13 min (8 atoms, 144 k-points, 13 steps) on 16 vCPUs, summing to 49 min.", "VASP, vdW-DF-cx single point with band energies (8 atoms, 392 k-points, bands at 111 k-points, spin-polarised): 3.0 min on 16 vCPUs (AMD EPYC).", "Together these used 20 vCPU-hours."]}}